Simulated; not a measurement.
{"series": "Ions by the loss of Me from SiMeₙ(NHMe), in the gas", "what_changes": "the number of Me ligands, n", "about": "These values are gathered from the members' own records, and the series may have further members that aren't given here. A pair of members is compared in the methods that have both. The methods disagree on it if two put it in opposite orders, each by more than any stated margin, and it's otherwise too close to tell if one is within that margin. Signs are counted likewise. A percentage is null where the mean size is within the margin. Agreement between methods doesn't show that they're right.", "quantities": [{"quantity": "the threshold at 0 K of dissociative attachment, with the electron on what is lost, in eV", "methods_and_checks": ["A threshold is the least energy that an electron has to bring for the parts at rest, with no barrier or resonance calculated, and a negative one means that the step gives out energy. Single points in PySCF, in a triple-zeta basis with diffuse functions (quadruple zeta for CCSD(T)), on ωB97X-D3(BJ) structures, with a shared spin–orbit shift and, unless the value is vertical, zero-point energy. A member may never have been made. Each ion has the lowest form that any start reached. Other isomers weren't searched for, and may lie lower. Thresholds of attachment aren't checked against measurements."], "members": [{"member": "e⁻ + SiMe(NHMe) → Si(NHMe) + CH3⁻", "ωB97M-V": 3.13, "PBE0-D3(BJ)": 3.09, "r²SCAN-D4": 2.99, "B2GP-PLYP-D3(BJ)": 3.08, "CCSD(T)": 3.04}, {"member": "e⁻ + SiMe2(NHMe) → SiMe(NHMe) + CH3⁻", "ωB97M-V": 1.85, "PBE0-D3(BJ)": 2.21, "r²SCAN-D4": 2.22, "B2GP-PLYP-D3(BJ)": 2.03, "CCSD(T)": 1.91}, {"member": "e⁻ + SiMe3(NHMe) → SiMe2(NHMe) + CH3⁻", "ωB97M-V": 3.91, "PBE0-D3(BJ)": 3.79, "r²SCAN-D4": 3.67, "B2GP-PLYP-D3(BJ)": 3.84, "CCSD(T)": 3.83}], "agreement": {"margin": 0.05, "all methods": {"on_each_member's_sign": {"agree": 3, "disagree": 0}, "on_each_pair's_order": {"agree": 3, "disagree": 0}}, "PBE0-D3(BJ) against ωB97M-V": {"on_each_member's_sign": {"agree": 3, "disagree": 0}, "on_each_pair's_order": {"agree": 3, "disagree": 0}, "mean_difference": 0.0667, "mean_absolute_difference_as_percent_of_the_mean_size": 5.8, "mean_absolute_difference_in_changes_between_members_as_percent_of_their_mean_size": 23.3}, "r²SCAN-D4 against ωB97M-V": {"on_each_member's_sign": {"agree": 3, "disagree": 0}, "on_each_pair's_order": {"agree": 3, "disagree": 0}, "mean_difference": -0.00333, "mean_absolute_difference_as_percent_of_the_mean_size": 8.4, "mean_absolute_difference_in_changes_between_members_as_percent_of_their_mean_size": 29.6}, "B2GP-PLYP-D3(BJ) against ωB97M-V": {"on_each_member's_sign": {"agree": 3, "disagree": 0}, "on_each_pair's_order": {"agree": 3, "disagree": 0}, "mean_difference": 0.02, "mean_absolute_difference_as_percent_of_the_mean_size": 3.4, "mean_absolute_difference_in_changes_between_members_as_percent_of_their_mean_size": 12.1}, "CCSD(T) against ωB97M-V": {"on_each_member's_sign": {"agree": 3, "disagree": 0}, "on_each_pair's_order": {"agree": 3, "disagree": 0}, "mean_difference": -0.0367, "mean_absolute_difference_as_percent_of_the_mean_size": 2.6, "mean_absolute_difference_in_changes_between_members_as_percent_of_their_mean_size": 7.3}}}, {"quantity": "the threshold at 0 K of dissociative ionisation, in eV", "methods_and_checks": ["A threshold is the least energy that an electron has to bring for the parts at rest, with no barrier or resonance calculated, and a negative one means that the step gives out energy. Single points in PySCF, in a triple-zeta basis with diffuse functions (quadruple zeta for CCSD(T)), on ωB97X-D3(BJ) structures, with a shared spin–orbit shift and, unless the value is vertical, zero-point energy. A member may never have been made. Each ion has the lowest form that any start reached. Other isomers weren't searched for, and may lie lower. The check that follows covers only the members that are marked as within it. On 16 measured thresholds of dissociative ionisation (of halomethanes, three hydrides and three carbonyls), ωB97M-V is off by a mean of 0.25 eV (2.1%), which passes the limit of 3% that was set beforehand, as do its trends."], "members": [{"member": "e⁻ + SiMe(NHMe) → Si(NHMe)⁺ + CH3 + 2 e⁻", "ωB97M-V": 9.63, "PBE0-D3(BJ)": 9.78, "r²SCAN-D4": 9.68, "B2GP-PLYP-D3(BJ)": 9.61, "CCSD(T)": 9.72}, {"member": "e⁻ + SiMe2(NHMe) → SiMe(NHMe)⁺ + CH3 + 2 e⁻", "ωB97M-V": 9.68, "PBE0-D3(BJ)": 9.73, "r²SCAN-D4": 9.58, "B2GP-PLYP-D3(BJ)": 9.63, "CCSD(T)": 9.76}, {"member": "e⁻ + SiMe3(NHMe) → SiMe2(NHMe)⁺ + CH3 + 2 e⁻", "ωB97M-V": 9.35, "PBE0-D3(BJ)": 9.29, "r²SCAN-D4": 9.16, "B2GP-PLYP-D3(BJ)": 9.25, "CCSD(T)": 9.41}], "agreement": {"margin": 0.05, "all methods": {"on_each_member's_sign": {"agree": 3, "disagree": 0}, "on_each_pair's_order": {"agree": 2, "disagree": 0, "too_close_to_tell": 1}}, "PBE0-D3(BJ) against ωB97M-V": {"on_each_member's_sign": {"agree": 3, "disagree": 0}, "on_each_pair's_order": {"agree": 2, "disagree": 0, "too_close_to_tell": 1}, "mean_difference": 0.0467, "mean_absolute_difference_as_percent_of_the_mean_size": 0.9, "mean_absolute_difference_in_changes_between_members_as_percent_of_their_mean_size": 63.6}, "r²SCAN-D4 against ωB97M-V": {"on_each_member's_sign": {"agree": 3, "disagree": 0}, "on_each_pair's_order": {"agree": 2, "disagree": 0, "too_close_to_tell": 1}, "mean_difference": -0.08, "mean_absolute_difference_as_percent_of_the_mean_size": 1.2, "mean_absolute_difference_in_changes_between_members_as_percent_of_their_mean_size": 72.7}, "B2GP-PLYP-D3(BJ) against ωB97M-V": {"on_each_member's_sign": {"agree": 3, "disagree": 0}, "on_each_pair's_order": {"agree": 2, "disagree": 0, "too_close_to_tell": 1}, "mean_difference": -0.0567, "mean_absolute_difference_as_percent_of_the_mean_size": 0.6, "mean_absolute_difference_in_changes_between_members_as_percent_of_their_mean_size": 24.2}, "CCSD(T) against ωB97M-V": {"on_each_member's_sign": {"agree": 3, "disagree": 0}, "on_each_pair's_order": {"agree": 2, "disagree": 0, "too_close_to_tell": 1}, "mean_difference": 0.0767, "mean_absolute_difference_as_percent_of_the_mean_size": 0.8, "mean_absolute_difference_in_changes_between_members_as_percent_of_their_mean_size": 9.1}}}, {"quantity": "the threshold at 0 K of dissociative attachment, with the electron on what remains, in eV", "methods_and_checks": ["A threshold is the least energy that an electron has to bring for the parts at rest, with no barrier or resonance calculated, and a negative one means that the step gives out energy. Single points in PySCF, in a triple-zeta basis with diffuse functions (quadruple zeta for CCSD(T)), on ωB97X-D3(BJ) structures, with a shared spin–orbit shift and, unless the value is vertical, zero-point energy. A member may never have been made. Each ion has the lowest form that any start reached. Other isomers weren't searched for, and may lie lower. Thresholds of attachment aren't checked against measurements."], "members": [{"member": "e⁻ + SiMe(NHMe) → Si(NHMe)⁻ + CH3", "note": "The methods disagree on the spin of Si(NHMe)⁻: the singlet is lower in ωB97M-V, by up to 0.05 eV. The relaxed Si(NHMe)⁻ is taken as the triplet in every method.", "ωB97M-V": 3.23, "PBE0-D3(BJ)": 2.88, "r²SCAN-D4": 2.66, "B2GP-PLYP-D3(BJ)": 3.05, "CCSD(T)": 3.04}, {"member": "e⁻ + SiMe3(NHMe) → SiMe2(NHMe)⁻ + CH3", "ωB97M-V": 3.13, "PBE0-D3(BJ)": 3.11, "r²SCAN-D4": 2.97, "B2GP-PLYP-D3(BJ)": 3.12, "CCSD(T)": 3.06}], "agreement": {"margin": 0.05, "all methods": {"on_each_member's_sign": {"agree": 2, "disagree": 0}, "on_each_pair's_order": {"agree": 0, "disagree": 1}}, "PBE0-D3(BJ) against ωB97M-V": {"on_each_member's_sign": {"agree": 2, "disagree": 0}, "on_each_pair's_order": {"agree": 0, "disagree": 1}, "mean_difference": -0.185, "mean_absolute_difference_as_percent_of_the_mean_size": 5.8, "mean_absolute_difference_in_changes_between_members_as_percent_of_their_mean_size": 330.0}, "r²SCAN-D4 against ωB97M-V": {"on_each_member's_sign": {"agree": 2, "disagree": 0}, "on_each_pair's_order": {"agree": 0, "disagree": 1}, "mean_difference": -0.365, "mean_absolute_difference_as_percent_of_the_mean_size": 11.5, "mean_absolute_difference_in_changes_between_members_as_percent_of_their_mean_size": 410.0}, "B2GP-PLYP-D3(BJ) against ωB97M-V": {"on_each_member's_sign": {"agree": 2, "disagree": 0}, "on_each_pair's_order": {"agree": 0, "disagree": 1}, "mean_difference": -0.095, "mean_absolute_difference_as_percent_of_the_mean_size": 3.0, "mean_absolute_difference_in_changes_between_members_as_percent_of_their_mean_size": 170.0}, "CCSD(T) against ωB97M-V": {"on_each_member's_sign": {"agree": 2, "disagree": 0}, "on_each_pair's_order": {"agree": 0, "disagree": 0, "too_close_to_tell": 1}, "mean_difference": -0.13, "mean_absolute_difference_as_percent_of_the_mean_size": 4.1, "mean_absolute_difference_in_changes_between_members_as_percent_of_their_mean_size": 120.0}}}]}